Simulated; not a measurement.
{"formula": "C8H6ClNO3", "space_group": "P4_3", "property": "effective masses", "method": {"name": "r²SCAN+rVV10 without spin–orbit coupling or phonons, as the bare bands' conductivity masses, averaged over each edge's carriers at 300 K", "program": "The DFT code and BoltzTraP2 26.3.1"}, "notes": ["A carrier's mass is the harmonic mean over directions.", "The distance to the next band is the least at one k-point, among the states within 0.1 eV of the edge.", "A density-of-states mass gives the effective density of states at 300 K, and can lie under the conductivity mass where a band isn't parabolic.", "The remaining notes are on the crystal's structure and ground state.", "In a crystal of molecules, the gap in r²SCAN+rVV10 was typically 35 to 45% narrower than by G₀W₀ in our tests."], "caution": "Some of these results are doubtful; see the notes after them.", "structure": {"cell": {"a": 8.005, "c": 12.674}, "sites": [["C", "4a", 0.0039, 0.2352, 0], ["C", "4a", 0.0301, 0.4134, 0.0146], ["C", "4a", 0.0444, 0.462, 0.1322], ["C", "4a", 0.0824, 0.2672, 0.5836], ["C", "4a", 0.0951, 0.4134, 0.6567], ["C", "4a", 0.0975, 0.3083, 0.4824], ["C", "4a", 0.124, 0.4927, 0.464], ["C", "4a", 0.2717, 0.5433, 0.5347], ["H", "4a", 0.0325, 0.352, 0.1825], ["H", "4a", 0.0562, 0.1432, 0.6128], ["H", "4a", 0.0992, 0.3825, 0.74], ["H", "4a", 0.0898, 0.2241, 0.4157], ["H", "4a", 0.166, 0.5176, 0.1473], ["H", "4a", 0.247, 0.5031, 0.3319], ["O", "4a", 0.1418, 0.5459, 0.3614], ["O", "4a", 0.2533, 0.5026, 0.6355], ["O", "4a", 0.3945, 0.6152, 0.5023], ["N", "4a", 0.0272, 0.9044, 0.4891], ["Cl", "4a", 0.2175, 0.4677, 0.9427]], "relaxed_in": "r²SCAN+rVV10", "starting_structure": "a measured one from the Crystallography Open Database"}, "values": {"electron_mass_mₑ": 3.0, "electron_masses_by_direction_mₑ": {"in the ab plane": 2.4, "along c": 5.7}, "electron_density_of_states_mass_mₑ": 2.7, "effective_density_of_conduction_states_at_300_K_per_cm3": 1.1e+20, "conduction_bottom_at": "M", "distance_to_the_next_conduction_band_eV": 0.0, "hole_mass_mₑ": 5.0, "hole_masses_by_direction_mₑ": {"in the ab plane": 5.2, "along c": 4.6}, "hole_density_of_states_mass_mₑ": 4.2, "effective_density_of_valence_states_at_300_K_per_cm3": 2.2e+20, "valence_top_at": "Γ", "distance_to_the_next_valence_band_eV": 0.0}, "ground_state": {"method": "r²SCAN+rVV10", "program": "dft", "energy_above_hull_meV_per_atom": 373, "magnetic_order": "none"}, "notes_on_the_results": {"notes": ["The remaining notes are on the crystal's structure and ground state.", "Its volume ends 6% smaller than in the measured structure from which it began. The calculation leaves out thermal and zero-point expansion."], "on_the_method": {"known_error": "We have no test on crystals of molecules or on bands as narrow as its holes', whose masses depend strongly on the functional, and whose real carriers often hop as small polarons."}}, "run_times": {"this_property": ["r²SCAN+rVV10 single point with band energies, 5 runs (76 atoms, 18 k-points): from 23 s (bands at 16 k-points) to 4.3 min (bands at 320 k-points) on 16 vCPUs (Intel Xeon), summing to 14 min.", "BoltzTraP2, band interpolation and Boltzmann transport (76 atoms, 8 bands, 178 irreducible k-points): 3 s on 4 vCPUs (AMD EPYC).", "Together these used 3.7 vCPU-hours."]}}